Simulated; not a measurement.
{"formula": "La2Bi4O9", "space_group": "C2", "property": "infrared spectrum", "method": {"name": "r²SCAN, from the harmonic vibrations at Γ and the Born charges", "program": "dft", "known_error": "In our tests of r²SCAN on 200 measured infrared and Raman lines of 41 crystals, half of the frequencies were within 1.6% and nine in ten within 7%, soft ones worst, but no intensity was compared with a measurement."}, "notes": ["By symmetry, the optical modes are 21A + 21B, seen in both Raman and infrared spectra.", "Only a few kinds of bond are examined in naming a mode's motion, so it may also stretch others.", "The lines are at their harmonic, transverse frequencies. Stability away from Γ wasn't calculated. Intensities are areas, averaged over directions and for a mole of the formula as it's written. A relative one has the largest as 100. Brackets give the direction of the field that is absorbed. Only the main shares of the kinetic energy are given.", "r²SCAN can greatly overstate the polar distortion of a salt of Pb or Bi, and the frequencies and the static permittivity may then be well off.", "The values leave out spin–orbit coupling.", "The remaining notes are on the crystal's structure and ground state.", "The gap in r²SCAN is typically 20 to 30% too narrow, by our tests."], "values": {"infrared_active_lines": 42, "strongest_line_cm-1": 269, "its_intensity_km_per_mol": 3252, "total_intensity_km_per_mol": 14939, "highest_polar_longitudinal_frequency_cm-1": 601, "lines": [{"frequency_cm-1": 58, "symmetry": "A (∥ b)", "relative_intensity": 0, "raman_active": true, "kinetic_energy": "Bi 96%"}, {"frequency_cm-1": 61, "symmetry": "B (⊥ b)", "relative_intensity": 11, "raman_active": true, "kinetic_energy": "Bi 78%, O 16%"}, {"frequency_cm-1": 64, "symmetry": "B (⊥ b)", "relative_intensity": 4, "raman_active": true, "kinetic_energy": "Bi 82%"}, {"frequency_cm-1": 83, "symmetry": "A (∥ b)", "relative_intensity": 0, "raman_active": true, "kinetic_energy": "Bi 90%"}, {"frequency_cm-1": 84, "symmetry": "B (⊥ b)", "relative_intensity": 10, "raman_active": true, "kinetic_energy": "Bi 65%, La 24%"}, {"frequency_cm-1": 86, "symmetry": "A (∥ b)", "relative_intensity": 0, "raman_active": true, "kinetic_energy": "Bi 66%, La 30%"}, {"frequency_cm-1": 90, "symmetry": "A (∥ b)", "relative_intensity": 0, "raman_active": true, "kinetic_energy": "La 57%, Bi 38%"}, {"frequency_cm-1": 92, "symmetry": "B (⊥ b)", "relative_intensity": 26, "raman_active": true, "kinetic_energy": "Bi 46%, O 30%, La 25%"}, {"frequency_cm-1": 95, "symmetry": "B (⊥ b)", "relative_intensity": 6, "raman_active": true, "kinetic_energy": "Bi 46%, La 43%"}, {"frequency_cm-1": 103, "symmetry": "A (∥ b)", "relative_intensity": 0, "raman_active": true, "kinetic_energy": "La 53%, Bi 44%"}, {"frequency_cm-1": 112, "symmetry": "A (∥ b)", "relative_intensity": 0, "raman_active": true, "kinetic_energy": "Bi 88%"}, {"frequency_cm-1": 115, "symmetry": "B (⊥ b)", "relative_intensity": 0, "raman_active": true, "kinetic_energy": "La 70%, Bi 27%"}, {"frequency_cm-1": 147, "symmetry": "B (⊥ b)", "relative_intensity": 35, "raman_active": true, "kinetic_energy": "O 71%, Bi 21%"}, {"frequency_cm-1": 150, "symmetry": "A (∥ b)", "relative_intensity": 0, "raman_active": true, "kinetic_energy": "Bi 52%, O 27%, La 21%"}, {"frequency_cm-1": 153, "symmetry": "B (⊥ b)", "relative_intensity": 17, "raman_active": true, "kinetic_energy": "Bi 45%, La 32%, O 23%"}, {"frequency_cm-1": 171, "symmetry": "A (∥ b)", "relative_intensity": 0, "raman_active": true, "kinetic_energy": "La 54%, O 33%"}, {"frequency_cm-1": 196, "symmetry": "A (∥ b)", "relative_intensity": 3, "raman_active": true, "kinetic_energy": "O 69%, La 16%, Bi 15%"}, {"frequency_cm-1": 208, "symmetry": "B (⊥ b)", "relative_intensity": 27, "raman_active": true, "kinetic_energy": "O 49%, La 26%, Bi 25%"}, {"frequency_cm-1": 209, "symmetry": "A (∥ b)", "relative_intensity": 1, "raman_active": true, "kinetic_energy": "O 71%, La 26%"}, {"frequency_cm-1": 224, "symmetry": "B (⊥ b)", "relative_intensity": 8, "raman_active": true, "kinetic_energy": "O 92%"}, {"frequency_cm-1": 252, "symmetry": "A (∥ b)", "relative_intensity": 18, "raman_active": true, "kinetic_energy": "O 97%", "motion": "stretches Bi–O"}, {"frequency_cm-1": 253, "symmetry": "B (⊥ b)", "relative_intensity": 20, "raman_active": true, "kinetic_energy": "O 87%", "motion": "stretches Bi–O"}, {"frequency_cm-1": 269, "symmetry": "A (∥ b)", "relative_intensity": 100, "raman_active": true, "kinetic_energy": "O 90%"}, {"frequency_cm-1": 274, "symmetry": "B (⊥ b)", "relative_intensity": 52, "raman_active": true, "kinetic_energy": "O 91%"}, {"frequency_cm-1": 295, "symmetry": "B (⊥ b)", "relative_intensity": 13, "raman_active": true, "kinetic_energy": "O 95%"}, {"frequency_cm-1": 303, "symmetry": "A (∥ b)", "relative_intensity": 0, "raman_active": true, "kinetic_energy": "O 96%", "motion": "stretches Bi–O"}, {"frequency_cm-1": 319, "symmetry": "A (∥ b)", "relative_intensity": 1, "raman_active": true, "kinetic_energy": "O 94%"}, {"frequency_cm-1": 334, "symmetry": "B (⊥ b)", "relative_intensity": 0, "raman_active": true, "kinetic_energy": "O 99%"}, {"frequency_cm-1": 336, "symmetry": "A (∥ b)", "relative_intensity": 0, "raman_active": true, "kinetic_energy": "O 97%"}, {"frequency_cm-1": 339, "symmetry": "B (⊥ b)", "relative_intensity": 0, "raman_active": true, "kinetic_energy": "O 98%"}, {"frequency_cm-1": 344, "symmetry": "A (∥ b)", "relative_intensity": 0, "raman_active": true, "kinetic_energy": "O 98%"}, {"frequency_cm-1": 370, "symmetry": "B (⊥ b)", "relative_intensity": 13, "raman_active": true, "kinetic_energy": "O 99%", "motion": "stretches Bi–O"}, {"frequency_cm-1": 377, "symmetry": "A (∥ b)", "relative_intensity": 5, "raman_active": true, "kinetic_energy": "O 99%", "motion": "stretches Bi–O"}, {"frequency_cm-1": 384, "symmetry": "B (⊥ b)", "relative_intensity": 6, "raman_active": true, "kinetic_energy": "O 99%", "motion": "stretches Bi–O"}, {"frequency_cm-1": 389, "symmetry": "A (∥ b)", "relative_intensity": 0, "raman_active": true, "kinetic_energy": "O 99%", "motion": "stretches Bi–O"}, {"frequency_cm-1": 404, "symmetry": "B (⊥ b)", "relative_intensity": 5, "raman_active": true, "kinetic_energy": "O 98%", "motion": "stretches Bi–O"}, {"frequency_cm-1": 431, "symmetry": "A (∥ b)", "relative_intensity": 9, "raman_active": true, "kinetic_energy": "O 97%", "motion": "stretches Bi–O"}, {"frequency_cm-1": 454, "symmetry": "B (⊥ b)", "relative_intensity": 19, "raman_active": true, "kinetic_energy": "O 98%"}, {"frequency_cm-1": 486, "symmetry": "B (⊥ b)", "relative_intensity": 40, "raman_active": true, "kinetic_energy": "O 97%", "motion": "stretches Bi–O"}, {"frequency_cm-1": 514, "symmetry": "A (∥ b)", "relative_intensity": 1, "raman_active": true, "kinetic_energy": "O 97%", "motion": "stretches Bi–O"}, {"frequency_cm-1": 547, "symmetry": "B (⊥ b)", "relative_intensity": 6, "raman_active": true, "kinetic_energy": "O 97%", "motion": "stretches Bi–O"}, {"frequency_cm-1": 595, "symmetry": "A (∥ b)", "relative_intensity": 0, "raman_active": true, "kinetic_energy": "O 95%", "motion": "stretches Bi–O"}]}, "structure": {"cell": {"a": 18.259, "b": 4.041, "c": 6.92, "beta": 97.52}, "sites": [["La", "4c", 0.2437, 0, 0.751], ["Bi", "4c", 0.0774, 0.5328, 0.8745], ["Bi", "4c", 0.0857, 0.997, 0.347], ["O", "2a", 0, 0.9271, 0], ["O", "4c", 0.1024, 0.9452, 0.6813], ["O", "4c", 0.1066, 0.5106, 0.2102], ["O", "4c", 0.1959, 0.4992, 0.9106], ["O", "4c", 0.2016, 0.0071, 0.3874]], "relaxed_in": "r²SCAN", "starting_structure": "a calculated one from the Alexandria database"}, "ground_state": {"method": "r²SCAN", "program": "dft", "energy_above_hull_meV_per_atom": 58, "magnetic_order": "none"}, "notes_on_the_results": {"notes": ["The Born charges, as means over directions and each element's atoms, are 4.28 for La, 4.00 for Bi and −2.73 for O. A line's dipole needn't follow from the mean Born charges, since their principal values run from 2.60 to 5.12 for Bi and from −4.43 to −1.85 for O."]}, "run_times": {"this_property": ["r²SCAN DFPT Γ-point phonons, permittivity and Born charges with their ground state (15 atoms, 80 k-points, further k-points of its own for the field's response): 3.6 min on 4 vCPUs (AMD EPYC 9R45)."]}}